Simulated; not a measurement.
{"formula": "KAuSe", "space_group": "Cmcm", "property": "point defect", "of": {"defect": "Ba on Au's site"}, "method": {"name": "r²SCAN+rVV10 supercell at one k-point, searched from several starting structures in PBEsol, corrected for its size, and set against HSE06's band edges", "program": "VASP 6.6.1, with our DFT code for the band edges and the permittivity, and pydefect 0.10.1 for the correction"}, "notes": ["Charges from +1 to −1 were calculated, in a supercell of 48 atoms whose images lie 12.3 Å apart. There, at one mean-value k-point, away from Γ, VASP relaxed ten defect structures with PBEsol, and then, with r²SCAN+rVV10, the best at each charge that the defect held. A relaxation stops, often at its first step in the second functional, once it is predicted to gain under 4 meV more in the first or 8 meV in the second, and that gain is counted. One that runs out of steps may have up to 50 meV left. The size correction (after Kumagai and Oba) uses a static permittivity of 5.5 to 10.7 by axis.", "Only the nearest neighbours are listed, so longer bonds may be left out.", "The remaining notes are on the crystal's structure and ground state.", "The gap in r²SCAN+rVV10 is typically 20 to 30% too narrow, by our tests.", "With spin–orbit coupling a gap in r²SCAN+rVV10 is usually too narrow, so it needn't be nearer the real one than the gap without."], "caution": "Some of these results are doubtful; see the notes after them.", "values": {"stable_charges": null, "transition_levels": null, "formation_energy_with_fermi_level_at_valence_band_top_eV": null, "formation_energy_with_fermi_level_in_mid_gap_eV": null}, "structure": {"cell": {"a": 6.413, "b": 8.099, "c": 6.593}, "sites": [["K", "4c", 0, 0.3641, 0.25], ["Au", "4a", 0, 0, 0], ["Se", "4c", 0, 0.7785, 0.25]], "relaxed_in": "r²SCAN+rVV10", "starting_structure": "a measured one from the Crystallography Open Database"}, "ground_state": {"method": "r²SCAN+rVV10", "program": "our DFT code", "energy_above_hull_meV_per_atom": 0, "magnetic_order": "none"}, "notes_on_the_results": {"notes": ["The band edges are HSE06's, by our DFT code, 2.7 eV apart. Aligned by the mean electrostatic potential, HSE06's valence-band top lies 0.38 eV below r²SCAN+rVV10's, and its conduction-band bottom 0.18 eV above r²SCAN+rVV10's, whose gap is 2.18 eV with the supercell's settings. These values leave out spin–orbit coupling, which narrows the ground state's gap by 0.12 eV. Unless it is said below, a deep level stays put while those edges move, so its depth changes by that edge's shift.", "The defect's levels aren't settled, since at a charge of −1 the whole cell rearranged. Started from the same rearrangement, the perfect supercell gains nothing that matters in PBEsol, so the rearrangement is the defect's own, and reaches too far for this cell.", "The study goes on without counting those runs of the defect, so none of the numbers below is settled. That leaves no calculated state at a charge of −1, though one there may be stable. It may lie far lower, so any formation energy below may be far too high, and any charge beyond those that were calculated is a guess. As the Fermi level rises through the gap, the defect's charge goes from +1 to 0. (+1/0) lies 2.25 eV above the valence-band top and 0.49 eV below the conduction-band bottom. A missing state could only deepen the donor level.", "At a charge of +1, it has 4 Se at 3.03 to 3.23 Å, 2 Au at 3.48 Å and 2 K at 3.50 Å, where Au had 2 Se at 2.44 Å and 2 Au at 3.30 Å, and lies 1.2 Å off the site. At a charge of 0, with one unpaired electron, it has 4 Se at 3.05 to 3.26 Å, 2 Au at 3.45 to 3.47 Å and 2 K at 3.55 Å, where Au had 2 Se at 2.44 Å and 2 Au at 3.30 Å, and lies 1.0 Å off the site.", "Formation energy, not settled: 2.82 eV with the Fermi level in mid-gap (1.45 eV at the valence-band top and 3.70 eV at the conduction-band bottom), under the conditions of growth that favour the defect most, with chemical potentials, counted from the elements at 0 K, of −4.13 eV for Ba and 0.00 eV for Au, in equilibrium with elemental Au, solid K₃AuSe₂ from the Materials Project and solid BaSe from the Materials Project.", "At a charge of 0 the defect can capture a hole from the valence-band top, which frees 2.25 eV. Its luminescence isn't settled, since its levels aren't, so these numbers are only for information. The atoms then move, by 3.7 amu^½ Å in mass-weighted distance, and give 0.20 eV to phonons, so the emission peaks at 2.05 eV. Of that relaxation, 0.11 eV is the correction for the cell's size, mostly for the ions' polarisation beyond it. The motion and its forces are only those within the cell. By the forces that set off that motion, the phonons' mean energy is 15 meV, and so the Huang–Rhys factor is 14. That makes the band 0.13 eV wide at half its height in the cold, and 0.24 eV at 300 K. The two states' parabolas cross 5.2 eV up, which is the classical barrier to capture without light. Any error in HSE06's gap passes into these energies.", "At a charge of −1 at least one starting structure didn't settle, or rearranged the whole cell, and is left out.", "These further numbers aren't settled. A state at a charge of −1 isn't counted, since the whole cell rearranged. If it is counted, then by r²SCAN+rVV10's own states, at +1, 0 and −1, (+1/−1) lies 0.93 eV below the conduction-band bottom."], "on_the_method": {"known_error": "Twenty donors' levels were 0.15 eV from measured ones on average, but the seven deeper than 0.1 eV were 0.4 off and the worst 1.4; formation energies were 0.5 eV off for Schottky and Frenkel pairs, nearly all in halides, and a like calculation of neutral oxygen vacancies was 0.8 eV off."}}, "run_times": {"this_property": ["Our DFT code, r²SCAN single point, 2 runs (6 atoms): 7 s (60 k-points) and 9 s (216 k-points) on 4 vCPUs (AMD EPYC).", "Our DFT code, r²SCAN single point with band energies, 3 runs (6 atoms, 60 k-points): from 7 s (bands at 16 k-points) to 11 s (bands at 76 k-points) on 4 vCPUs (AMD EPYC), summing to 26 s.", "Our DFT code, HSE06 single point with band energies (6 atoms, 64 k-points, bands at 3 k-points): 45 s on 16 vCPUs (AMD EPYC).", "Our DFT code, r²SCAN single point with band energies (6 atoms, 180 k-points, bands at 4 k-points): 11 s on 4 vCPUs (AMD EPYC).", "Our DFT code, r²SCAN DFPT Γ-point phonons, permittivity and Born charges with their ground state (6 atoms, 108 k-points, further k-points of its own for the field's response): 31 s on 16 vCPUs (AMD EPYC).", "pydefect, finite-size charge corrections, 11 runs: 2 to 3 s each on 4 vCPUs, summing to 24 s.", "Its runs, timed or not, include those on the perfect crystal, and any on an element, but not those behind its hull of competing phases."]}}